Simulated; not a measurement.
{"formula": "TiPd9Sn2", "space_group": "P4/mmm", "property": "Mössbauer parameters", "of": {"nucleus": "119Sn"}, "method": {"name": "r²SCAN", "program": "dft", "known_error": "In our tests its isomer shifts missed 27 measured ones by 0.12 mm/s on average, and its splittings were typically a quarter off, and too large for tin(II)."}, "notes": ["The parameters are for atoms at rest. Velocities are for the γ ray of 23.87 keV. The splitting has the sign of eQVzz, for the excited level's tabulated quadrupole moment Q of −132 mb (Stone, IAEA, INDC(NDS)-0833, 2021).", "The isomer shift is against CaSnO₃ or SnO₂, from the density at the nucleus by a straight line that is fitted to the measured shifts of 27 sites. How well it ranks similar crystals hasn't been tested.", "Spin–orbit coupling is left out, which can move the gradients at and beside Sn. In our tests it moved some heavy elements' by next to nothing, and Bi's in Bi₂Se₃ by over half."], "values": {"sites": {"Sn": {"isomer_shift_mm_per_s": 1.7, "quadrupole_splitting_mm_per_s": -0.05, "Vzz_1e21_V_per_m2": 0.64, "asymmetry": 0, "Vzz_axis": "along c"}}}, "structure": {"cell": {"a": 3.969, "c": 11.877}, "sites": [["Ti", "1a", 0, 0, 0], ["Pd", "1c", 0.5, 0.5, 0], ["Pd", "2e", 0, 0.5, 0.5], ["Pd", "2h", 0.5, 0.5, 0.3301], ["Pd", "4i", 0, 0.5, 0.158], ["Sn", "2g", 0, 0, 0.3305]], "relaxed_in": "r²SCAN", "starting_structure": "a calculated one from the Alexandria database"}, "ground_state": {"method": "r²SCAN", "program": "dft", "energy_above_hull_meV_per_atom": 0, "magnetic_order": "none"}, "notes_on_the_results": {"notes": ["By Löwdin's projections, Sn's valence shell holds 1.43 s and 2.52 p electrons, of which the p orbital along the axis of Vzz holds 0.85 electrons, and the two across it 0.83 each on average. These counts move charge from anions to cations, so they compare only between sites with like neighbours, and to about 0.03 electron. In our tests an imbalance of under 0.2 electron followed the gradient poorly. In a few test crystals an s electron was worth about +3.6 mm/s of shift, and a p electron −0.4."]}, "run_times": {"this_property": ["r²SCAN single point with electric field gradients (12 atoms, 1,014 k-points): 15 s on 16 vCPUs (AMD EPYC).", "r²SCAN single point with electric field gradients (12 atoms, 486 k-points): 30 s on 4 vCPUs (AMD EPYC).", "r²SCAN single point (12 atoms, 486 k-points): 38 s on 4 vCPUs (AMD EPYC).", "Together these used 8.5 vCPU-minutes."]}}